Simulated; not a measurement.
{"formula": "CaAlSi", "space_group": "P-6m2", "property": "Bader charges", "method": {"name": "r²SCAN, with Bader's analysis of the density", "program": "our DFT code", "known_error": "In our tests on over 100 crystals, our DFT code's and VASP's mean charges of an element differed by 0.01 e in the median, and by about 0.3 e at most, in perchlorates, where our DFT code's match a calculation with all the electrons."}, "notes": ["Sites are numbered by element in the order of the structure's list, and are given only where an element's atoms differ by 0.05 e or more.", "A Bader charge is not an oxidation state: in a salt it's usually smaller, and in an alloy it also counts how the atoms share the space.", "Our own script averages the atoms' charges, and gives any maximum of the density on a bond between two like atoms of a non-metal or metalloid to those atoms.", "Electrons between the atoms, as in an electride, count as an atom's unless the density has a maximum there."], "structure": {"cell": {"a": 4.19, "c": 21.913}, "sites": [["Ca", "1a", 0, 0, 0], ["Ca", "2g", 0, 0, 0.1988], ["Ca", "2g", 0, 0, 0.4007], ["Al", "1d", "1/3", "2/3", 0.5], ["Al", "2h", "1/3", "2/3", 0.307], ["Al", "2i", "2/3", "1/3", 0.0882], ["Si", "1f", "2/3", "1/3", 0.5], ["Si", "2h", "1/3", "2/3", 0.1065], ["Si", "2i", "2/3", "1/3", 0.2936]], "relaxed_in": "r²SCAN", "starting_structure": "a calculated one from the Materials Project"}, "values": {"mean_charges_e": {"Ca": 1.36, "Al": 1.18, "Si": -2.54}, "charges_of_unlike_sites_e": {"Ca1": 1.32, "Ca2": 1.38, "Ca3": 1.35, "Al1": 1.27, "Al2": 1.16, "Al3": 1.16, "Si1": -2.59, "Si2": -2.52, "Si3": -2.54}, "mean_basin_volumes_Å3": {"Ca": 14.7, "Al": 13.9, "Si": 38.1}}, "ground_state": {"method": "r²SCAN", "program": "our DFT code", "energy_above_hull_meV_per_atom": 0, "magnetic_order": "none"}, "run_times": {"this_property": ["Our DFT code, r²SCAN single point with Bader charges (15 atoms, 432 k-points): 32 s on 4 vCPUs (AMD EPYC)."]}}